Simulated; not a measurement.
{"formula": "Na4BaPd3F12", "space_group": "Im-3", "property": "spin–orbit splittings at the band edges", "method": {"name": "r²SCAN with spin–orbit coupling", "program": "dft", "known_error": "In our tests on 11 semiconductors with no atom heavier than tellurium, r²SCAN's split-off energies were typically 5% under the measured ones (in Carrier and Wei, arXiv:cond-mat/0403409), while its gaps are usually too narrow, and its spin splittings have had only one test against measurement (Sakano et al., arXiv:1205.3005)."}, "notes": ["The bands, and so the gap, were made self-consistent with spin–orbit coupling, with no atom moved.", "The crystal has an inversion, which with time reversal keeps every level twofold, so no band's spins are split.", "Coordinates of k are in the reciprocal axes of the conventional cell.", "The remaining notes are on the crystal's structure and ground state.", "In our tests on compounds of Rh, Ir, Pd, Pt or Au with oxygen or a halogen, the gap in r²SCAN was typically 30 to 50% narrower than HSE06's, which may itself be too wide."], "values": {"r²SCAN_gap_without_the_coupling_eV": 1.92, "r²SCAN_gap_with_the_coupling_eV": 1.88, "valence_top_at": "Γ", "conduction_bottom_at": "near k = (0.5, 0, 0)", "valence_spin_splitting_meV": 0, "valence_spin_splitting_coefficient_α_eV_Å": 0, "conduction_spin_splitting_meV": 0, "conduction_spin_splitting_coefficient_α_eV_Å": 0}, "structure": {"cell": {"a": 8.165}, "sites": [["Na", "8c", 0.25, 0.25, 0.25], ["Ba", "2a", 0, 0, 0], ["Pd", "6b", 0, 0.5, 0.5], ["F", "24g", 0, 0.1582, 0.3137]], "relaxed_in": "r²SCAN", "starting_structure": "a calculated one from the Alexandria database"}, "ground_state": {"method": "r²SCAN", "program": "dft", "energy_above_hull_meV_per_atom": 12, "magnetic_order": "none"}, "notes_on_the_results": {"notes": ["Without the coupling, the conduction edge at N has three levels within 54 meV. With it, the second pair of levels there lies 49 meV higher than the first, and the third 57 meV higher. The closest fit to one threefold level has a split-off energy of 11 meV. That doesn't count as a value, since unrelated levels can fit so small an energy by chance.", "Without the coupling, the valence edge isn't a threefold level that lies clear of the other bands, so it gets no split-off energy."]}, "run_times": {"this_property": ["r²SCAN+SOC single point with band energies (20 atoms, 32 k-points, with a search for the band edges over many further k-points): 18 s on 16 vCPUs (Intel Xeon)."]}}